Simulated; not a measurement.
{"formula": "Sc6IrIn5", "space_group": "Immm", "property": "optical response and colour of a metal", "method": {"name": "r²SCAN", "program": "dft", "known_error": "In our tests on 21 metals, its reflectance near 633 nm missed the measured one by 4 percentage points in the median, but by 19 to 28 in copper, TiN and AuAl₂, and in an earlier test by 38 in VN."}, "notes": ["The spectrum is that of independent particles, without local fields or spin–orbit coupling. The free electrons' damping isn't calculated, but taken as 0.1 eV. The transitions between bands are smeared by 0.1 eV, and their lifetimes, which would smooth peaks and dips, are left out.", "A reflectance is a flat surface's at normal incidence, and the colour is that of its mirror reflection in daylight. They and ε are means over polarisations. The film is free-standing and has that mean ε, and the sunlight is AM1.5G. The sphere is far smaller than the wavelength, and a value for a range is a mean over photon energy.", "The lowest plasmon is taken as the first energy at which ε₁ rises through zero with an ε₂ under 2, or under 5 if that zero is sharp. The strongest peak of energy loss can lie far higher. Over 8 eV ε₁ often grazes zero, so the plasmon can be many eV wide, and another zero could have counted. Its energy hasn't been tested against measurement."], "structure": {"cell": {"a": 4.523, "b": 8.271, "c": 13.646}, "sites": [["Sc", "4g", 0, 0.2057, 0], ["Sc", "8l", 0, 0.2679, 0.3404], ["Ir", "2b", 0, 0.5, 0.5], ["In", "2c", 0.5, 0.5, 0], ["In", "4i", 0, 0, 0.1837], ["In", "4j", 0.5, 0, 0.346]], "relaxed_in": "r²SCAN", "starting_structure": "a calculated one from the Alexandria database"}, "values": {"unscreened_plasma_energy_of_free_electrons_eV": 2.83, "least_unscreened_plasma_energy_over_polarisations_eV": 2.64, "polarisation_of_plasmon_and_onset": "along a", "lowest_plasmon_eV": 12.96, "interband_onset_eV": null, "reflectance_percent": {"450 nm": 50, "550 nm": 48, "633 nm": 49, "650 nm": 49}, "permittivity_at_633_nm": {"ε1": 4.1, "ε2": 18}, "interband_ε2": {"0.5 eV": 45, "0.75 eV": 47, "1 eV": 32, "1.25 eV": 23, "1.5 eV": 20, "2 eV": 18, "3 eV": 14, "5 eV": 11}, "colour_CIELAB": {"L*": 75, "a*": 1, "b*": -1, "C*": 1}, "sunlight_absorbed_by_an_opaque_piece_percent": 46, "daylight_through_a_10_nm_film_percent": 25, "width_of_hyperbolic_range_eV": 0.0, "absorption_of_a_small_sphere_in_water_um2_per_um3": {"400 to 700 nm": 14, "700 to 1350 nm": 6.1}, "mean_interband_ε2_from_800_to_2500_nm": 33}, "ground_state": {"method": "r²SCAN", "program": "dft", "energy_above_hull_meV_per_atom": 47, "magnetic_order": "none"}, "notes_on_the_results": {"notes": ["The free electrons' plasma energy is 2.83 eV (3.0 along a, 2.8 along b and 2.6 along c). The plasmon is given for light polarised along a, where the crystal conducts best. That polarisation's ε₁ first rises through zero at 0.51 eV, but with an ε₂ of 55 that is too damped to count as a plasmon. The lowest zero that is sharp, or has little loss, is the plasmon at 12.96 eV.", "For light polarised along a, the ε₂ of the transitions between bands is already over 1 at 0.3 eV, the lowest energy that is looked at, so no onset is given. A clear window, in which it stays under 1 just above the plasmon, is looked for only where the plasmon lies under 5 eV.", "At 633 nm, depending on the polarisation, it reflects 49% along a, 45% along b and 53% along c, a contrast of 8 points.", "The absorption of a small sphere of it in water has no strong, clear peak between 0.5 and 5 eV, but rises to 48 μm² per μm³ by 5 eV. The sphere's plasmon needs ε₁ near −3.5 and a small ε₂.", "From 2.54 eV to 4.67 eV, ε₁ is negative for one polarisation and positive for another, and that is the widest of several such stretches. But to count as hyperbolic it has to be larger in size than ε₂ in both, and no such range is 0.05 eV wide. Within that stretch it comes nearest at 4.31 eV, where ε is −1.4 + 13i along a, 1.5 + 12i along b and −1.8 + 14i along c."]}, "run_times": {"this_property": ["r²SCAN single point with independent-particle optics (12 atoms, 240 k-points, 60-point k-mesh for the optics, 183 bands, k·p interpolation between the k-points): 2.1 min on 4 vCPUs (Intel Xeon)."]}}